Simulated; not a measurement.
{"material": "amorphous Si₇₉Ca₂₁ oxynitride with 32% N", "family": "silicate glasses and oxynitrides", "design": {"base": "Si", "second": "Ca", "second_percent": 21, "third": null, "third_percent": 0, "fourth": null, "fourth_percent": 0, "nitrogen": 32}, "nominal_atomic_percent": {"Ca": 8.26, "N": 19.42, "O": 41.26, "Si": 31.06}, "method": "The learned potential PET-MAD-S 1.6 cooled 6 melts of about 103 atoms (starting temperature 3600 to 4400 K) at 80 to 96 K/ps, with its pressure corrected to DFT's, to 45% of their starting temperature, and then to 300 K in a few ps. r²SCAN+rVV10 then relaxed each glass's atoms and volume at 0 K. Springs kept the hot anions from pairing. So fast a quench leaves more disorder than a real glass has, and the composition may really crystallise or unmix. VASP then calculated the cells in r²SCAN+rVV10 at one k-point, without spin. A learned potential proposes how the ions follow a strain or a field, and directions in which it slides are pinned. That can leave one cell's modulus a fifth too high. The moduli are Voigt's averages, an upper bound. Neighbours are counted within 1.32 times the cation's usual distance to its three nearest anions, and their means are over the cations. The mean bond length averages each kind of bond's median. The formation energy is from the elements' crystals and molecules, with no correction. The electrons' responses are plain r²SCAN's. The spectrum is of independent electrons on a finer mesh, with the empty bands raised by HSE06's shift. Tauc's line is fitted where α is 30,000 to 200,000 per cm, and no gap is given where it ends well below the cells' lowest transitions. The index is at 633 nm, from ε∞ in a finite field, with that spectrum's dispersion.", "check_against_measurements": {"summary": "Against measurements on dense films and bulk glasses of oxides and oxynitrides, this method's mean error, and its root-mean-square error in a change, were: density 1% low and 5% (45 cases); Young's modulus 18% low and 21% (29 cases); index 1% high and 3% (34 cases); dielectric constant κ 3% low and 37% (76 cases); Tauc gap 13% low and 23% (31 cases, and 1 with no value). Over amorphous materials of all sorts, they were 1% high and 2% for 50 bond lengths, and 1% high and 13% for 53 coordination numbers. No formation energy or thermal conductivity was compared.", "properties": {"density": {"bar": "met", "least_change_taken_as_resolved": "12%"}, "Young's modulus": {"bar": "missed, with an error in a change of 21% (23% among films), against a bar of 11% and 64% for predicting no change", "least_change_taken_as_resolved": "26%"}, "refractive index": {"bar": "missed, with an error in a change of 4.1% among films, against a bar of 3.5% and 19% for predicting no change", "least_change_taken_as_resolved": "7%"}, "dielectric constant κ": {"bar": "missed, with an error in a change of 37% (45% among films), against a bar of 15% and 90% for predicting no change", "least_change_taken_as_resolved": "57%"}, "Tauc gap": {"bar": "missed, with an error in a change of 23%, against a bar of 9% and 39% for predicting no change", "least_change_taken_as_resolved": "26%"}, "mean bond length": {"bar": "missed, with an error in a change of 2.7% among films, against a bar of 2% and 22% for predicting no change", "least_change_taken_as_resolved": "4%"}, "mean coordination number": {"bar": "missed, with an error in a change of 13% (15% among films), against a bar of 10% and 69% for predicting no change", "least_change_taken_as_resolved": "17%"}}}, "density_g_per_cm3": {"mean": 2.758, "standard_error": 0.028, "cells": 6}, "youngs_modulus_gpa": {"mean": 110.429, "standard_error": 5.448, "cells": 6}, "refractive_index": {"mean": 1.723, "standard_error": 0.008, "cells": 4}, "static_dielectric_constant": {"mean": 7.659, "standard_error": 0.326, "cells": 4}, "tauc_gap_ev": {"mean": 5.598, "standard_error": 0.114, "cells": 4}, "mean_coordination": {"mean": 4.465, "standard_error": 0.035, "cells": 6}, "mean_bond_length_angstrom": {"mean": 1.905, "standard_error": 0.01, "cells": 6}, "formation_energy_ev_per_atom": {"mean": -2.409, "standard_error": 0.007, "cells": 6}, "neighbours": {"Ca": {"N": {"number": 1.725, "median_distance_angstrom": 2.554}, "O": {"number": 4.51, "median_distance_angstrom": 2.431}}, "N": {"Ca": {"number": 0.733, "median_distance_angstrom": 2.554}, "Si": {"number": 2.533, "median_distance_angstrom": 1.72}}, "O": {"Ca": {"number": 0.902, "median_distance_angstrom": 2.431}, "Si": {"number": 1.816, "median_distance_angstrom": 1.642}}, "Si": {"N": {"number": 1.583, "median_distance_angstrom": 1.72}, "O": {"number": 2.411, "median_distance_angstrom": 1.642}}}, "spectrum": {"note": "Near and below the gap it includes the defect states that so fast a quench leaves.", "photon_energy_ev": [4.6, 5.1, 5.6, 6.1, 6.6, 7.1, 7.6, 8.1, 8.6], "epsilon_2": [0.002, 0.021, 0.052, 0.14, 0.352, 0.701, 1.166, 1.632, 2.0]}, "notes_on_the_results": {"remarks": ["HSE06's highest filled and lowest empty levels at Γ, which may be a defect's, lie 4.50, 4.41, 4.82, 4.73 eV apart in the cells. It puts the six levels on each side of the gap 1.05 eV further apart, on average, than r²SCAN does.", "Tauc's line is fitted to the cells' mean r²SCAN spectrum of independent electrons, raised by that much, where α is 30,000 to 200,000 cm⁻¹. α first reaches 10,000 cm⁻¹ at 5.75 eV and 100,000 cm⁻¹ at 6.95 eV.", "The cells' own indices are 1.708, 1.711, 1.732, 1.740, and those cells' mean density is 2.779 g/cm³."]}, "run_times": ["melt and quench on the learned potential PET-MAD-S 1.6, 6 runs (102 to 104 atoms): 4,209 to 10,156 s each on 4 vCPUs (AMD EPYC, Intel Xeon).", "r²SCAN+rVV10 relaxation in VASP, 6 runs (102 to 104 atoms): 443 to 1,367 s each on 16 vCPUs (AMD EPYC, Intel Xeon).", "r²SCAN response to a field in VASP, 4 runs (102 to 104 atoms): 739 to 1,281 s each on 16 vCPUs (AMD EPYC, Intel Xeon).", "r²SCAN+rVV10 force constants in VASP, 4 runs (102 to 104 atoms): 474 to 710 s each on 16 vCPUs (AMD EPYC, Intel Xeon).", "r²SCAN+rVV10 elastic constants in VASP, 6 runs (102 to 104 atoms): 681 to 1,133 s each on 16 vCPUs (AMD EPYC, Intel Xeon).", "HSE06 levels in VASP, 4 runs (102 to 104 atoms): 100 to 192 s each on 16 vCPUs (AMD EPYC, Intel Xeon).", "r²SCAN optical spectrum in VASP, 4 runs (102 to 104 atoms): 403 to 828 s each on 16 vCPUs (AMD EPYC, Intel Xeon)."]}